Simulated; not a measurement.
{"formula": "Sc2(HPO3)3", "space_group": "P6_3/m", "property": "large polarons", "method": {"name": "r²SCAN, by Fröhlich's model and Feynman's solution of it, from the band masses, the Born charges and the vibrations at Γ", "program": "dft", "known_error": "In our tests on six simple semiconductors and halides, the electrons' coupling lay within 20% of the value that follows from measurements in five (listed by Devreese, arXiv:cond-mat/0004497) and was half of it in CuCl (whose measured phonon we took from memory), and holes, edges of d or f bands and compounds of Pb, Bi or Po weren't tested."}, "notes": ["Masses are in electron masses, at the polar phonons' energy from each band edge, and α is the Fröhlich coupling. The model leaves out short-range forces, which can trap a carrier whatever its α.", "The remaining notes are on the crystal's structure and ground state.", "The gap in r²SCAN is typically 20 to 30% too narrow, by our tests."], "structure": {"cell": {"a": 8.375, "c": 7.716}, "sites": [["Sc", "4f", "1/3", "2/3", 0.0459], ["H", "6h", 0.0076, 0.1766, 0.25], ["P", "6h", 0.355, 0.0421, 0.25], ["O", "6h", 0.139, 0.4997, 0.25], ["O", "12i", 0.1511, 0.7118, 0.5853]], "relaxed_in": "r²SCAN", "starting_structure": "a measured one from the Crystallography Open Database"}, "values": {"electron_frohlich_coupling": 4.55, "electron_polaron_binding_meV": 377, "electron_polaron_mass_m_e": null, "hole_frohlich_coupling": null, "hole_polaron_binding_meV": null, "hole_polaron_mass_m_e": null, "mean_longitudinal_polar_phonon_meV": 78}, "ground_state": {"method": "r²SCAN", "program": "dft", "energy_above_hull_meV_per_atom": 8, "magnetic_order": "none"}, "notes_on_the_results": {"notes": ["ε∞ is 2.62 and ε₀ is 5.79, and 1/ε∞ − 1/ε₀, as a mean over directions, is 0.209. The longitudinal polar modes that screen most lie between 53 and 152 meV.", "Electrons, at Γ: the conductivity mass is 2.3, and α uses ⟨√m⟩² = 2.5. Summed over the polar modes, α is 4.55, and with a mean phonon of 78 meV the length √(ħ/2mω) is 4.4 Å. The polaron is bound by 377 meV, and its mass is 9.5. With the band's anisotropy, the coupling adds to the polaron's mass, to first order, as α = 5.71 would in a round band. By direction and band, the masses run from about 0.98 to 5.1 or more, so one mass stands for them only roughly. The polaron's mass counts as no value, since at so strong a coupling it rises steeply with any error in α, and the carrier may trap itself.", "Holes, at M: the conductivity mass is 26, and α uses ⟨√m⟩² = 22, over 2 bands. Summed over the polar modes, α is 13.46, and with a mean phonon of 78 meV the length √(ħ/2mω) is 1.5 Å. The polaron is bound by 1710 meV, and its mass is 20000. With the band's anisotropy, the coupling adds to the polaron's mass, to first order, as α = 17.77 would in a round band. The bands' mixing, which is left out, would make the polaron heavier. By direction and band, the masses run from about 8.3 to 140 or more, so one mass stands for them only roughly. The polaron's binding and mass are unsure, since so strongly coupled a carrier may well trap itself and hop, which a large polaron's model doesn't describe. Many carriers would lie further from the edge than the band was followed, so the conductivity mass and the polaron's mass are rough. None of these numbers for the holes counts as a value, since in some directions their band turns back short of the energy at which its mass is fitted, so that the fitted masses jump from one direction to the next.", "Each band within 0.12 eV of an edge is calculated out to 0.4 Å⁻¹ from it, and interpolated smoothly between the calculated directions. The conductivity mass is from the carriers' mean squared speed in those bands, by Boltzmann's weights. Their kT is set to two fifths of the phonons' energy, so that a parabolic band's current would be carried at that energy.", "For the coupling and the range of masses, a band is taken as a parabola in each direction, which understates α and the polaron's mass where it flattens further out. Where it doesn't reach the phonons' energy, the parabola is fitted where it comes nearest to that, and is rough. In the coupling, a split-off band counts by its Boltzmann factor at 300 K, or is left out if it's over 0.04 eV away and flat in some direction. A polaron's mass is the conductivity mass times the factor that Feynman's whole solution gives for the ellipsoid that best fits its band."]}, "run_times": {"this_property": ["r²SCAN DFPT Γ-point phonons, permittivity and Born charges with their ground state (34 atoms, 3×3×3 k-mesh, further k-points of its own for the field's response): 59 s on 16 vCPUs (AMD EPYC).", "r²SCAN single point with band energies, 2 runs (34 atoms, 3×3×3 k-mesh): 13 s (bands at 49 k-points) and 22 s (bands at 91 k-points) on 16 vCPUs (AMD EPYC).", "Together these used 25 vCPU-minutes."]}}